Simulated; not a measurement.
{"formula": "Y6Rh5Zn", "space_group": "Immm", "property": "Bader charges", "method": {"name": "r²SCAN, with Bader's analysis of the density", "program": "our DFT code", "known_error": "In our tests on over 100 crystals, our DFT code's and VASP's mean charges of an element differed by 0.01 e in the median, and by about 0.3 e at most, in perchlorates, where our DFT code's match a calculation with all the electrons."}, "notes": ["Sites are numbered by element in the order of the structure's list, and are given only where an element's atoms differ by 0.05 e or more.", "A Bader charge is not an oxidation state: in a salt it's usually smaller, and in an alloy it also counts how the atoms share the space.", "Our own script averages the atoms' charges, and gives any maximum of the density on a bond between two like atoms of a non-metal or metalloid to those atoms.", "Electrons between the atoms, as in an electride, count as an atom's unless the density has a maximum there."], "structure": {"cell": {"a": 4.855, "b": 6.875, "c": 14.617}, "sites": [["Y", "4g", 0, 0.2434, 0], ["Y", "8l", 0, 0.2528, 0.331], ["Rh", "2b", 0, 0.5, 0.5], ["Rh", "4i", 0, 0, 0.1671], ["Rh", "4j", 0.5, 0, 0.3344], ["Zn", "2c", 0.5, 0.5, 0]], "relaxed_in": "r²SCAN", "starting_structure": "a calculated one from the Alexandria database"}, "values": {"mean_charges_e": {"Y": 1.59, "Rh": -1.72, "Zn": -0.95}, "charges_of_unlike_sites_e": {"Rh1": -1.79, "Rh2": -1.65, "Rh3": -1.77}, "mean_basin_volumes_Å3": {"Y": 15.0, "Rh": 26.4, "Zn": 22.1}}, "ground_state": {"method": "r²SCAN", "program": "our DFT code", "energy_above_hull_meV_per_atom": 20, "magnetic_order": "none"}, "run_times": {"this_property": ["Our DFT code, r²SCAN single point with Bader charges (12 atoms, 432 k-points): 15 s on 16 vCPUs (AMD EPYC)."]}}